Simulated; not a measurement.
{"formula": "LaY2Cu2Al7", "space_group": "R-3m", "property": "electric field gradients and quadrupole couplings", "method": {"name": "r²SCAN", "program": "dft", "known_error": "In our tests on 74 crystals, 83 quadrupole couplings of various elements lay typically 10% from the measured ones, and within 25% four times in five, though small ones can be far off."}, "notes": ["The gradients are for atoms at rest. Vzz is the tensor's principal value of largest size. A coupling is the size of eQVzz/h, for the isotope's tabulated quadrupole moment Q (Stone, IAEA, INDC(NDS)-0833, 2021). A site's number counts its element's sites in the structure's order.", "At La, Y, Al1 and Al2, a coarser mesh of k-points may change the gradient by up to a quarter, or by 0.04 × 10²¹ V/m² where it is small."], "structure": {"cell": {"a": 5.531, "c": 25.616}, "sites": [["La", "3a", 0, 0, 0], ["Y", "6c", 0, 0, 0.1421], ["Cu", "6c", 0, 0, 0.3354], ["Al", "3b", 0, 0, 0.5], ["Al", "18h", 0.1637, 0.8363, 0.254]], "relaxed_in": "r²SCAN", "starting_structure": "a calculated one from the Open Quantum Materials Database"}, "values": {"sites": {"La": {"Vzz_1e21_V_per_m2": 6.1, "asymmetry": 0.0, "isotope": "139La", "quadrupole_coupling_size_MHz": 30.4, "highest_NQR_line_MHz": 6.51}, "Y": {"Vzz_1e21_V_per_m2": 0.61, "asymmetry": 0.0}, "Cu": {"Vzz_1e21_V_per_m2": -0.64, "asymmetry": 0.0, "Vzz_axis": "along c", "isotope": "63Cu", "quadrupole_coupling_size_MHz": 3.42, "highest_NQR_line_MHz": 1.71}, "Al1": {"Vzz_1e21_V_per_m2": 1.0, "asymmetry": 0.0, "isotope": "27Al", "quadrupole_coupling_size_MHz": 3.54, "highest_NQR_line_MHz": 1.06}, "Al2": {"Vzz_1e21_V_per_m2": 1.06, "asymmetry": 0.05, "isotope": "27Al", "quadrupole_coupling_size_MHz": 3.77, "highest_NQR_line_MHz": 1.13}}}, "ground_state": {"method": "r²SCAN", "program": "dft", "energy_above_hull_meV_per_atom": 0, "magnetic_order": "none"}, "notes_on_the_results": {"notes": ["By Löwdin's projections, Cu's d orbitals hold 9.71 electrons, and dxy + dx²−y² − (dxz + dyz)/2 − dz² is +0.05, with z along the axis of Vzz. These counts move charge from anions to cations, so they compare only between sites with like neighbours, and to about 0.03 electron. A positive imbalance makes Vzz more positive, but uneven p orbitals, which aren't counted, often outweigh it."]}, "run_times": {"this_property": ["r²SCAN single point with electric field gradients (12 atoms, 864 k-points): 11 s on 16 vCPUs (AMD EPYC).", "r²SCAN single point with electric field gradients (12 atoms, 500 k-points): 24 s on 4 vCPUs (AMD EPYC).", "r²SCAN single point (12 atoms, 500 k-points): 25 s on 4 vCPUs (AMD EPYC).", "Together these used 6.2 vCPU-minutes."]}}